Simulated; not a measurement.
{"formula": "RbK3Ag2Sb2", "space_group": "Pm", "property": "electric field gradients and quadrupole couplings", "method": {"name": "r²SCAN+rVV10", "program": "dft", "known_error": "In our tests on 74 crystals, 83 quadrupole couplings of various elements lay typically 10% from the measured ones, and within 25% four times in five, though small ones can be far off."}, "notes": ["The gradients are for atoms at rest. Vzz is the tensor's principal value of largest size. A coupling is the size of eQVzz/h, for the isotope's tabulated quadrupole moment Q (Stone, IAEA, INDC(NDS)-0833, 2021). A site's number counts its element's sites in the structure's order.", "Spin–orbit coupling is left out, which can move the gradients at and beside Sb. In our tests it moved some heavy elements' by next to nothing, and Bi's in Bi₂Se₃ by over half.", "The remaining notes are on the crystal's structure and ground state.", "The gap in r²SCAN+rVV10 is typically 20 to 30% too narrow, by our tests."], "caution": "Some of these results are doubtful; see the notes after them.", "values": {"sites": {"Rb": {"Vzz_1e21_V_per_m2": -2.83, "asymmetry": 0.25, "isotope": "87Rb", "quadrupole_coupling_size_MHz": 9.14, "highest_NQR_line_MHz": 4.62}, "K1": {"Vzz_1e21_V_per_m2": -0.83, "asymmetry": 0.91, "isotope": "39K", "quadrupole_coupling_size_MHz": 1.21, "highest_NQR_line_MHz": 0.681}, "K2": {"Vzz_1e21_V_per_m2": -1.04, "asymmetry": 0.31, "isotope": "39K", "quadrupole_coupling_size_MHz": 1.51, "highest_NQR_line_MHz": 0.769}, "K3": {"Vzz_1e21_V_per_m2": -0.86, "asymmetry": 0.83, "isotope": "39K", "quadrupole_coupling_size_MHz": 1.25, "highest_NQR_line_MHz": 0.694}, "Ag": {"Vzz_1e21_V_per_m2": -18.7, "asymmetry": 0.15}, "Sb1": {"Vzz_1e21_V_per_m2": -10.5, "asymmetry": 0.47, "Vzz_axis": "at 85° to its shortest bond (to Ag)", "isotope": "121Sb", "quadrupole_coupling_size_MHz": 138, "highest_NQR_line_MHz": 39.8}, "Sb2": {"Vzz_1e21_V_per_m2": 8.53, "asymmetry": 0.85, "Vzz_axis": "at 35° to its shortest bond (to Ag)", "isotope": "121Sb", "quadrupole_coupling_size_MHz": 112, "highest_NQR_line_MHz": 30.3}}}, "structure": {"cell": {"a": 6.56, "b": 6.246, "c": 6.87, "beta": 103.38}, "sites": [["Rb", "1a", 0, 0, 0], ["K", "1a", 0.3507, 0, 0.6641], ["K", "1b", 0.0692, 0.5, 0.3552], ["K", "1b", 0.7209, 0.5, 0.6909], ["Ag", "2c", 0.5384, 0.2504, 0.1785], ["Sb", "1a", 0.7931, 0, 0.4493], ["Sb", "1b", 0.2802, 0.5, 0.9099]], "relaxed_in": "r²SCAN+rVV10", "starting_structure": "a calculated one from the Open Quantum Materials Database"}, "ground_state": {"method": "r²SCAN+rVV10", "program": "dft", "energy_above_hull_meV_per_atom": 3, "magnetic_order": "none"}, "notes_on_the_results": {"notes": ["By Löwdin's projections, Sb1's p orbital along the axis of Vzz holds 1.63 electrons, and the two across it 1.46 each on average; Sb2's p orbital along the axis of Vzz holds 1.43 electrons, and the two across it 1.56 each on average. These counts move charge from anions to cations, so they compare only between sites with like neighbours, and to about 0.03 electron. In our tests an imbalance of under 0.2 electron followed the gradient poorly.", "Where the asymmetry is near 1, Vzz's sign and axis say little."]}, "run_times": {"this_property": ["r²SCAN+rVV10 single point with electric field gradients (8 atoms, 150 k-points): 48 s on 4 vCPUs (Intel Xeon).", "r²SCAN+rVV10 single point (8 atoms, 150 k-points): 59 s on 4 vCPUs (Intel Xeon).", "Together these used 7.1 vCPU-minutes."]}}